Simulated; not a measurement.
{"material": "amorphous SiO₂/largely crystalline HfO₂ with an oxide layer of 50% Al and 50% Mg, at 3.6×10¹⁴ cations/cm²", "family": "thinner and thicker dipole layers between amorphous silica and largely crystalline hafnia", "design": {"dopant": "Mg", "codopant": "Al", "share": 50, "cations": 4}, "added_cations_1e14_per_cm2": {"Al": 1.81, "Mg": 1.81}, "method": "Learned potentials made this structure. NEP89 quenched the two films, and PET-MAD relaxed them, and then, with every mass set to 25 u, melted the middle of the stack at 5000 K, held it at 3200 K for 4.5 ps, cooled it to 1400 K in 9 ps and then to 100 K, and relaxed it. r²SCAN at 500 eV (PAW, Γ point, dipole correction) then relaxed it for up to 12 steps, towards 0.12 eV/Å. Atoms tagged 0 stayed where the potentials put them, and those tagged 2 moved as one body. The undoped stacks' and crystalline oxides' values were calculated beforehand in the DFT code, with the same PAW files. A threshold shift is the vacuum step of a blank, which is the same stack with a layer of HfO₂, less this stack's. The blank's layer has as many cations as this one. What HSE06 adds to the blank is taken from a blank with eight. No cell was tested for whether bonds still join the silica to the hafnia.", "check_against_measurements": "At this dose the method failed its check. With La, Al and Y, mean shifts from the blank were 0.165 V off, where predicting no shift gives 0.166, though the three came out in the measured order. From the stack with no layer, which wasn't the check's zero, they were 0.05 V off. The measured values were interpolated or scaled from other doses, and the other elements and quantities are unchecked at this one. Measured with Al alone, in other stacks: +40 mV for each 10¹⁴/cm² (Suarez-Segovia et al., IEEE Electron Device Letters), and +0.12 V for 0.56 nm of its oxide (Zheng et al., IEEE Transactions on Electron Devices, 2022). Measured with Mg alone, in other stacks: −0.2 V (Ritzenthaler et al., ICICDT 2015) and −0.5 V (Sato et al., VLSI Symposium 2008), both at unknown doses.", "limits": "There is no silicon channel, gate metal or fixed charge, and the layer was put at the interface by hand. The potentials have no explicit long-range electrostatics. PET-MAD's energies favour large dipoles more than r²SCAN's do, so it probably exaggerates differences between layers. The slab's free faces can set its gap. The melt's height is fixed by an assumed volume for each oxide, which the added thickness mostly repeats.", "note": "This is one small glass. Its step scatters from glass to glass by 0.6 to 1.2 V, depending on the layer, so only the mean of many is a prediction. A state's shares are as the DFT code divides it among the atoms, and another division would give other shares.", "zero_of_the_shifts": "The blank only adds HfO₂ to HfO₂, which should shift nothing, yet its vacuum step lies 0.21 ± 0.05 V from that of the stack with no layer, for an unknown cause. So the zero of these shifts is unsure by about that much, and those from the blank were mostly more negative than the measured ones. This layer's mean shift is negative from the blank and positive from the stack with no layer, so the calculation doesn't show which way it moves a threshold.", "threshold_shift_of_all_cells_V": {"mean": -0.054, "standard_error": 0.075, "cells": 126, "mean_from_the_stack_with_no_layer": 0.156}, "r2SCAN": {"vacuum_step_hafnia_less_silica_eV": -2.026, "slab_gap_eV": 3.869, "highest_filled_state_shares": {"O": 0.94, "Si": 0.04, "Hf": 0.0, "Al": 0.0, "Mg": 0.01}, "lowest_empty_state_shares": {"O": 0.44, "Si": 0.0, "Hf": 0.54, "Al": 0.01, "Mg": 0.0}, "threshold_shift_V": 0.158, "largest_force_left_eV_per_angstrom": 0.08, "dopants": {"Al": {"effective_coordination_number": 3.93, "oxygen_bond_angstrom": 1.782, "share_of_its_oxygens_on_Si": 0.25, "share_of_its_oxygens_on_Hf": 0.75}, "Mg": {"effective_coordination_number": 4.2, "oxygen_bond_angstrom": 1.996, "share_of_its_oxygens_on_Si": 0.44, "share_of_its_oxygens_on_Hf": 0.78}}, "Si_O_Si_bridges": 43, "oxygens_on_one_Si": 10, "O_O_bonds": 0}, "structure_from_the_learned_potentials": {"cell_angstrom": [10.5, 10.5, 28.0], "elements": "O O O O Si O O Si Si Si O O Si O O O O Si Si O O O O O Si Si O Si O O O O O Si Si Si O Si Si Si Si O O O O O O Si O O O O O O O O O O Si Si Si O O Si O O Si O O O Si O O O Hf O O Hf O O O Hf O O Hf O Hf Hf O O O O Hf Hf Hf O O O Hf Hf O O O O O O O Hf Hf Hf Hf O O Hf Hf O O O O Hf O O Hf Hf O Hf O Hf O O O Hf O O O O O O Hf O O O O O O Al Al O Mg O O O Mg", "tags": "010010111110011101101110100110101000000001110010011010100001000001101110212112121222212221121112211222222211111112221111121121121212121222221211111111111", "positions_angstrom": [[6.782, 2.084, 7.72], [0.844, 1.09, 15.326], [2.41, 1.189, 8.518], [6.141, 0.869, 5.481], [5.688, 8.706, 13.13], [6.708, 7.78, 6.749], [6.877, 7.405, 10.545], [1.099, 1.282, 13.71], [10.184, 5.041, 10.031], [1.168, 8.942, 13.984], [1.408, 1.396, 10.806], [4.824, 8.987, 5.602], [7.979, 6.825, 7.167], [5.385, 2.311, 12.176], [4.642, 6.275, 9.918], [0.666, 5.894, 11.062], [10.348, 5.186, 8.402], [2.439, 0.478, 9.974], [8.431, 7.315, 10.084], [9.706, 1.882, 8.123], [1.379, 10.277, 13.092], [7.605, 1.396, 16.427], [8.75, 5.717, 10.334], [5.014, 4.557, 7.918], [5.246, 0.872, 11.412], [10.426, 5.354, 6.787], [1.465, 5.712, 6.335], [10.469, 2.015, 11.175], [2.092, 9.432, 9.592], [2.702, 5.34, 8.613], [10.267, 3.507, 10.576], [10.083, 3.88, 6.231], [10.364, 1.91, 12.809], [9.359, 0.531, 8.957], [7.016, 2.098, 6.108], [4.957, 0.007, 6.209], [5.346, 5.989, 5.659], [6.513, 0.741, 8.578], [1.21, 9.049, 8.241], [5.143, 7.518, 6.269], [9.977, 2.309, 6.577], [9.272, 8.38, 10.893], [2.361, 2.251, 13.596], [4.793, 8.685, 14.461], [9.336, 6.486, 6.292], [7.905, 10.429, 8.596], [3.782, 0.504, 10.857], [2.366, 6.455, 7.486], [0.948, 1.643, 6.242], [8.89, 7.054, 15.916], [6.166, 1.045, 10.104], [7.331, 5.355, 7.356], [9.37, 6.59, 13.081], [8.602, 1.874, 5.768], [4.164, 3.758, 10.378], [1.222, 7.476, 8.031], [6.362, 3.542, 5.708], [3.753, 7.246, 7.132], [2.174, 0.802, 6.922], [5.674, 6.531, 11.113], [5.979, 4.816, 6.637], [10.334, 9.829, 8.516], [5.356, 10.391, 7.806], [4.13, 4.898, 9.234], [1.809, 9.721, 6.894], [5.024, 7.485, 12.256], [4.911, 3.841, 11.858], [3.577, 0.885, 6.101], [9.381, 1.005, 10.51], [6.064, 5.04, 11.719], [0.424, 6.248, 12.639], [8.545, 7.534, 8.487], [7.65, 5.588, 20.693], [3.825, 1.107, 16.607], [2.398, 6.708, 20.989], [2.477, 6.896, 18.897], [8.245, 9.311, 17.254], [9.4, 1.456, 20.991], [6.032, 9.502, 18.448], [7.648, 8.115, 20.501], [9.598, 3.549, 16.912], [4.148, 4.124, 22.089], [4.14, 2.867, 20.506], [5.899, 8.08, 22.452], [2.398, 1.459, 20.991], [0.897, 4.998, 13.535], [5.9, 6.706, 20.984], [4.148, 9.373, 22.087], [2.401, 5.274, 22.519], [2.214, 1.832, 18.556], [4.204, 7.187, 16.966], [0.646, 8.114, 20.503], [7.546, 0.522, 18.127], [4.286, 2.482, 17.937], [2.448, 5.543, 17.156], [5.902, 5.272, 22.513], [0.647, 2.865, 20.508], [5.923, 6.837, 18.832], [7.821, 6.317, 14.39], [5.9, 1.457, 20.989], [9.4, 2.829, 22.461], [2.396, 8.081, 22.459], [5.899, 0.021, 22.516], [2.4, 0.023, 22.517], [4.148, 0.342, 20.697], [7.648, 2.864, 20.505], [7.654, 5.138, 17.384], [7.701, 3.338, 16.183], [5.661, 5.521, 17.276], [0.45, 2.767, 18.329], [4.396, 8.464, 18.517], [7.223, 8.193, 13.498], [10.052, 9.04, 14.45], [0.649, 9.37, 22.088], [7.65, 9.369, 22.086], [9.4, 0.019, 22.518], [3.134, 5.912, 15.193], [2.193, 9.034, 15.235], [4.004, 4.599, 18.074], [2.134, 0.085, 16.508], [9.46, 7.023, 18.784], [7.65, 0.34, 20.699], [2.474, 4.122, 14.26], [9.682, 5.626, 17.323], [9.398, 8.078, 22.455], [0.937, 8.143, 18.434], [3.991, 4.391, 13.034], [7.651, 4.123, 22.086], [0.78, 4.731, 18.311], [9.398, 5.272, 22.515], [5.734, 3.506, 16.715], [0.65, 4.121, 22.092], [0.813, 6.841, 16.851], [5.898, 2.832, 22.457], [2.628, 9.414, 18.195], [0.65, 0.338, 20.698], [0.651, 5.587, 20.699], [2.398, 2.831, 22.463], [9.401, 6.706, 20.986], [4.14, 8.117, 20.503], [5.873, 1.611, 18.809], [4.148, 5.59, 20.698], [5.952, 6.286, 15.358], [9.375, 1.472, 18.817], [2.125, 3.766, 16.259], [9.494, 8.817, 16.127], [4.367, 7.177, 15.177], [5.75, 10.155, 12.385], [7.552, 7.998, 18.537], [1.264, 7.606, 13.071], [7.931, 4.368, 14.541], [0.3, 9.527, 17.142], [9.004, 8.6, 12.724]]}, "structure_after_r2SCAN": {"cell_angstrom": [10.5, 10.5, 28.0], "elements": "O O O O Si O O Si Si Si O O Si O O O O Si Si O O O O O Si Si O Si O O O O O Si Si Si O Si Si Si Si O O O O O O Si O O O O O O O O O O Si Si Si O O Si O O Si O O O Si O O O Hf O O Hf O O O Hf O O Hf O Hf Hf O O O O Hf Hf Hf O O O Hf Hf O O O O O O O Hf Hf Hf Hf O O Hf Hf O O O O Hf O O Hf Hf O Hf O Hf O O O Hf O O O O O O Hf O O O O O O Al Al O Mg O O O Mg", "tags": "010010111110011101101110100110101000000001110010011010100001000001101110212112121222212221121112211222222211111112221111121121121212121222221211111111111", "positions_angstrom": [[6.782, 2.084, 7.72], [0.788, 1.089, 15.268], [2.41, 1.189, 8.518], [6.141, 0.869, 5.481], [5.635, 8.733, 13.098], [6.708, 7.78, 6.749], [6.889, 7.435, 10.586], [1.029, 1.284, 13.654], [10.148, 5.036, 10.011], [1.113, 8.95, 13.889], [1.351, 1.411, 10.776], [4.824, 8.987, 5.602], [7.979, 6.825, 7.167], [5.389, 2.339, 12.169], [4.666, 6.278, 9.892], [0.645, 5.893, 11.009], [10.348, 5.186, 8.402], [2.409, 0.492, 9.977], [8.432, 7.319, 10.076], [9.706, 1.882, 8.123], [1.301, 10.292, 13.007], [7.57, 1.394, 16.302], [8.715, 5.713, 10.316], [5.014, 4.557, 7.918], [5.217, 0.905, 11.401], [10.426, 5.354, 6.787], [1.465, 5.712, 6.335], [10.413, 2.024, 11.155], [2.084, 9.438, 9.6], [2.702, 5.34, 8.613], [10.21, 3.51, 10.563], [10.083, 3.88, 6.231], [10.286, 1.924, 12.787], [9.359, 0.531, 8.957], [7.016, 2.098, 6.108], [4.957, 0.007, 6.209], [5.346, 5.989, 5.659], [6.513, 0.741, 8.578], [1.21, 9.049, 8.241], [5.143, 7.518, 6.269], [9.977, 2.309, 6.577], [9.306, 8.375, 10.858], [2.294, 2.246, 13.522], [4.745, 8.691, 14.43], [9.336, 6.486, 6.292], [7.905, 10.429, 8.596], [3.74, 0.563, 10.876], [2.366, 6.455, 7.486], [0.948, 1.643, 6.242], [8.809, 7.054, 15.801], [6.142, 1.05, 10.097], [7.331, 5.355, 7.356], [9.325, 6.607, 13.0], [8.602, 1.874, 5.768], [4.16, 3.777, 10.391], [1.222, 7.476, 8.031], [6.362, 3.542, 5.708], [3.753, 7.246, 7.132], [2.174, 0.802, 6.922], [5.664, 6.558, 11.105], [5.979, 4.816, 6.637], [10.334, 9.829, 8.516], [5.356, 10.391, 7.806], [4.13, 4.898, 9.234], [1.809, 9.721, 6.894], [4.963, 7.512, 12.222], [4.903, 3.863, 11.867], [3.577, 0.885, 6.101], [9.334, 0.998, 10.511], [6.045, 5.081, 11.754], [0.379, 6.263, 12.574], [8.545, 7.534, 8.487], [7.622, 5.613, 20.552], [3.798, 1.106, 16.482], [2.37, 6.732, 20.849], [2.44, 6.899, 18.762], [8.215, 9.32, 17.148], [9.372, 1.481, 20.85], [5.985, 9.51, 18.314], [7.62, 8.14, 20.36], [9.55, 3.572, 16.763], [4.12, 4.149, 21.949], [4.112, 2.892, 20.366], [5.871, 8.105, 22.312], [2.37, 1.484, 20.85], [0.838, 5.008, 13.477], [5.872, 6.731, 20.844], [4.12, 9.398, 21.947], [2.373, 5.298, 22.378], [2.193, 1.83, 18.441], [4.16, 7.17, 16.844], [0.618, 8.139, 20.362], [7.522, 0.533, 17.998], [4.258, 2.484, 17.804], [2.385, 5.543, 17.062], [5.874, 5.297, 22.372], [0.619, 2.89, 20.368], [5.881, 6.84, 18.695], [7.756, 6.311, 14.254], [5.872, 1.481, 20.848], [9.372, 2.854, 22.32], [2.368, 8.106, 22.318], [5.871, 0.045, 22.375], [2.372, 0.047, 22.376], [4.12, 0.366, 20.556], [7.62, 2.889, 20.364], [7.593, 5.118, 17.263], [7.656, 3.335, 16.044], [5.608, 5.509, 17.137], [0.437, 2.791, 18.148], [4.366, 8.462, 18.377], [7.169, 8.214, 13.443], [10.002, 9.042, 14.355], [0.621, 9.394, 21.947], [7.622, 9.394, 21.945], [9.372, 0.044, 22.377], [3.057, 5.892, 15.112], [2.147, 9.044, 15.131], [3.957, 4.594, 17.95], [2.111, 0.082, 16.411], [9.416, 7.032, 18.655], [7.622, 0.364, 20.558], [2.399, 4.105, 14.194], [9.614, 5.633, 17.192], [9.37, 8.102, 22.315], [0.892, 8.141, 18.297], [3.961, 4.39, 13.033], [7.623, 4.147, 21.945], [0.705, 4.755, 18.209], [9.37, 5.296, 22.374], [5.682, 3.501, 16.572], [0.622, 4.146, 21.951], [0.754, 6.844, 16.715], [5.87, 2.857, 22.316], [2.59, 9.402, 18.072], [0.622, 0.363, 20.557], [0.623, 5.611, 20.558], [2.37, 2.856, 22.322], [9.373, 6.73, 20.845], [4.112, 8.141, 20.362], [5.847, 1.623, 18.676], [4.12, 5.615, 20.557], [5.88, 6.25, 15.218], [9.358, 1.493, 18.673], [2.015, 3.74, 16.2], [9.447, 8.804, 16.02], [4.301, 7.147, 15.058], [5.707, 10.183, 12.371], [7.503, 8.008, 18.404], [1.233, 7.61, 12.992], [7.892, 4.371, 14.417], [0.252, 9.522, 17.029], [8.934, 8.648, 12.656]]}, "run_times": ["melt and quench of 2 cells with the learned potential PET-MAD, 64 runs (153 atoms): 1,910 to 5,342 s each on 4 vCPUs (AMD EPYC, Intel Xeon).", "r²SCAN relaxation, 128 runs (153 atoms): 105 to 599 s each on 16 vCPUs (AMD EPYC, Intel Xeon).", "HSE06 single point, 3 runs (153 atoms): 315 to 392 s each on 16 vCPUs (AMD EPYC)."]}